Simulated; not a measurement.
{"film": "Mo", "face": "Mo(110)", "precursor": "Mo(CH2CHCH2)4", "co_reactants": ["H2O"], "about": "A calculated cycle of thermal atomic layer deposition (ALD), in growth on one face of the film itself, so it says nothing of nucleation on another material. Its values are calculated, and use a measurement only where they say so. The precursor and the process may never have been tried, and volatility wasn't calculated. * marks an adsorbed species, (g) a gas and (s) a solid. Formulas show which atoms are joined, and no multiple bonds.", "caveat": "In rev-vdW-DF2's tests of this slab with Cl, CO and an adatom, a finer k-mesh than the energies' moved an energy of adsorption by up to 0.03 eV (1.5%), a wider cell (where the site was the same) by 0.02 eV (0.8%), and more held layers by 0.02 eV (0.9%), where the percentages are of those energies' mean size.", "series": ["Thermal ALD on Mo(110) with H2O, in which the metal's precursor changes", "Thermal ALD on Mo(110) from Mo(CH2CHCH2)4, in which the co-reactant changes", "Thermal ALD from Mo(CH2CHCH2)4 and H2O, in which the film or its face changes"], "conditions": "Mo(CH2CHCH2)4 at 10 Pa for 2 s, then H2O at 100 Pa for 10 s, each followed by 5 s in vacuum.", "method": {"slab": "The slab was cut from the crystal at rev-vdW-DF2's lattice (a = 3.149 Å), and is 6.7 Å thick, with its lowest 50% of atoms held.", "dft": "Plane-wave PAW DFT in our DFT code. Each adsorbed fragment and each step was calculated alone on a slab about 11 to 14 Å wide. Learned potentials proposed poses and paths, and rev-vdW-DF2 gave the structures and the adsorbates' harmonic vibrations. r²SCAN+rVV10, optB88-vdW and RPBE are single points on those. optB88-vdW is close kin to rev-vdW-DF2, so their agreement shows little. RPBE has no dispersion, and can leave a molecule unbound on those structures, which acts as a false barrier to its landing, so its kinetics means little for bulky precursors.", "network": "The steps were listed by rule: the loss of each ligand, the scissions of small fragments, chosen transfers of H and of ligands, and the ways to volatile products. A step outside that list may be faster. A metal complex or silane that any of our cycles doses is taken only in the pose in which it lands, even where a step makes it on the face. Some have a form that is lower by 0.2 to about 2 eV, so such a step can be far too slow. A larger ligand breaks down only by the one or two routes that a rough search with the learned potential PET-MAD found easiest, and takes H in one order. That choice matters: for one Ru precursor, adding other cycles' carbon fragments cut the growth 7 to 600 times, and the precursor's own deposition thousands of times.", "rates": "Harmonic transition-state theory, on the adsorbates' own modes less a saddle's lowest, with those under 50 cm⁻¹ raised to that, and ideal gases with their full entropy. There's no tunnelling, and equivalent paths count once. Diffusion and a molecule's landing in its adsorbed state are assumed to have no barrier. An atom joins or leaves a solid, with no barrier, as a bare adatom. On a flat face a lone one usually lies well above the solid, so the last ligand may leave more easily at a real step or island. A metal atom can also do so with one of the face's O, as at a kink, and in a further run with one halogen. Either can give etching, which may or may not be real. Where DFT's layers of a compound film's own elements, or of Al or Zn, gather into islands, atoms also pass straight between those and the solids, which can speed etching as well as growth, though a step's values are a lone adatom's. Other atoms first have to leave theirs.", "simulation": "Our own mean-field rate equations, with 15 sites a nm² and nothing fitted to measurements, ran from the clean face for up to 100 cycles. Residues can go on building up for thousands, so even a growth that isn't marked as still changing may later fall, or stop. By-products never return, one with a metal, Si or B but no C or H leaves no faster than its vapour pressure in that functional allows (where it isn't also a reactant, and the calculated solids and 100 Pa of O2 can make it up; RPBE's is often many powers of ten above the others', and can give false etching), and the face keeps its structure. In a cycle, residues stay on top and block the face, and a solid that their chemical potentials favour is only noted. The precursor was also run by itself, on the steps that all its cycles on this face share, and once more with its metal's carbides, nitrides, oxides and phosphides free to grow and one atomic layer of the film within reach. Any carbon of its own can also become graphite, with no barrier, in a third such run, and in no other. In those three its own O, and its N except on a nitride, are crowded as its other fragments are. No other solid has a surface of its own, so the model can miss the growth of an oxide that ends a real window. The cycles ended sooner only where they repeated exactly, or were very slow to integrate. Any others are marked as still changing if their deposit varied by over 5% plus 0.005 atoms a nm² in the last 30, unless they swing. A swing's mean can depend on the time steps. Bare foreign adatoms that are under 1e-20 a site name no solid, unless the face also holds islands of them, or bare carbon chains.", "crowding": "A fragment's binding weakens as in DFT's layers of it, or of one with the same two or more atoms other than H, and steeply beyond the densest, which a small cell can make too sharp for a large ligand. Any other, and NH3, is raised by the layer's spreading pressure times its van der Waals footprint, and if it's volatile by at most its binding. Any attraction in DFT's layers is left out, unless single atoms gather into islands. A gas with a calculated vapour pressure counts as volatile above 1e-4 Pa, a sharp switch that can itself start or stop the growth. Only this cycle's own layers lend their curves, so another cycle on this face may crowd the same fragment differently. A molecule that may lie on top of the layer takes almost no room, so one that evaporates slowly can pile up past a layer. A metal complex's saddle is raised as its reactants are, and any other by the mean of its two sides. There are no hydrogen bonds between unlike species, so NH3 and H2O are hindered too much. In 5678 of our rev-vdW-DF2 calculations of a fragment or a saddle in a layer of another, made after this rule was chosen, the mean rise was 0.52 eV, and 0.80 eV by this rule, whose mean error was 0.50 eV (77% of the rises' mean size). 40% of those layers were of O, CO, Cl or F, and 75% on pure metals. A full layer can jam, since a step's products need their whole size in it, which can give a false lack of growth. Growth can be very sensitive to those sizes: making one residue 7% smaller cut one cycle's a hundredfold, and giving fragments that differ only in H their own sizes, in place of one, moved some onsets by over 200 K, in several functionals alike. The model also assumes that H crowds only H, that bare metal atoms crowd only each other, that a co-reactant's own O, N, halogen, Si, B, Al or Zn species crowd only each other (but for O beside a halide or oxide precursor), and that all the rest crowd each other. In DFT's layers those groups do crowd each other. The assumption stands in for a real layer's defects and for reactions on top of it, so the groups' amounts can add up to more than a real face holds. One further run has a single group. Where a layer was calculated in two cells, and its lone fragment binds more strongly in the wider one than in the narrower, that gain is left out, as is any smaller repulsion."}, "checks_against_measurements": ["This model missed our pass mark against published processes (70% of each outcome right, and temperatures within 50 K, better than guessing their median and 75% in order). So did an earlier version, whose cases guided its changes. It ran at its own doses, on flat faces, and is fitted to no case, but wasn't built blind to any. Growth counted, self-limited or not, at any temperature that the paper tried, unless one foreign solid stayed favoured. The figures are rev-vdW-DF2's. Its new cases are too few for a pass. Of 6 processes that grew the metal, it grew it in 3, but all of those are just old cases with one more dose. In 6 that grew an oxide or a nitride, it grew no metal, but nothing else either. For 7 precursors, its temperatures of decomposition were a mean 219 K from the published ones (42% of the absolute temperature; +162 K with its sign), or 120 K (23%; +40 K) if their carbon can become graphite, against 85 K for guessing their median. Many of the published ones are only upper bounds, and one is disputed. On the old cases, which are no test of the changes, it grew the metal in 19 of the 24 that did (RPBE in 4, and rev-vdW-DF2 in 2 if every adsorbate crowds every other), and wrongly in 3 of the 11 that didn't. It was off by 78 K (16%; +58 K) in 18 lowest reported temperatures of growth, against 47 K for guessing, and by 267 K (50%; +255 K) in 8 of decomposition, or 126 K (24%; +37 K) with graphite, against 86 K. Temperatures outside 50 to 650 °C count as those ends, and without graphite 9 of the 15 precursors didn't decompose below 650 °C. Most of the processes that grew the metal burn the ligands of Ru, Rh or Ir, and none confirms the model's growth from a chloride, or of a silicide or an aluminide.", "Against the tabulated enthalpies of 26 whole reactions of 12 precursors (halides, carbonyls and RuO₄), for each molecule of precursor, the mean absolute error was 1.57 eV (47% of the mean size) in rev-vdW-DF2, 1.59 (47%) in r²SCAN+rVV10, 1.94 (57%) in optB88-vdW and 1.76 (52%) in RPBE. Every one was too far uphill in every method, so the methods' spread doesn't show this error. VASP repeated three of them in all but RPBE, and was a further 0.05 to 0.36 eV uphill (2% to 13% of the error). In rev-vdW-DF2, 93 differences between them of over 0.3 eV (5.1 on average) were 15% off, and 95% had the right sign. So rev-vdW-DF2 missed our pass mark (0.5 eV and 15%). For 3 that burn two precursors' ligands, the mean absolute error was 5.53 eV (8.9% of the mean size) in rev-vdW-DF2, 4.46 (7.1%) in r²SCAN+rVV10, 5.67 (9.1%) in optB88-vdW and 4.88 (7.8%) in RPBE. So rev-vdW-DF2 missed our pass mark (the same).", "Against 15 barriers of small molecules on Ru, Rh, Ir and NiAl, derived from measurements (three are those of functionals that match molecular beams, one of them RPBE), the mean absolute error was 0.41 eV (46% of the mean size) in rev-vdW-DF2, 0.50 (55%) in r²SCAN+rVV10, 0.35 (39%) in optB88-vdW and 0.16 (18%) in RPBE. On average rev-vdW-DF2 put the 7 from the gas 0.56 eV (77%) too low, the 5 splittings on the surface 0.29 eV (31%) too low and the 3 recombinations 0.28 eV (22%) too high. In rev-vdW-DF2, 29 differences between them of over 0.2 eV (0.87 on average) were 58% off, and 86% had the right sign. So rev-vdW-DF2 missed our pass mark (0.2 eV and 25%, with differences under 50% off and 85% right in sign). RPBE met it. Trends between faces are barely tested. No measured case had a halogen, a precursor or a large ligand, or was on Mo or a silicide.", "Against 9 binding energies of H, O and small molecules on Ru, Rh and Ir, derived from measurements, the mean absolute error was 0.33 eV (29% of the mean size) in rev-vdW-DF2, 0.49 (43%) in r²SCAN+rVV10, 0.33 (29%) in optB88-vdW and 0.29 (25%) in RPBE. In rev-vdW-DF2, all of them were too strong. RPBE's error is mostly that of NH₃ and two alkanes, which it binds too weakly or not at all. In rev-vdW-DF2, 7 differences between them of over 0.2 eV (0.61 on average) were 25% off, and 100% had the right sign. So rev-vdW-DF2 missed our pass mark (0.2 eV and 25%, with differences under 50% off and 85% right in sign). Trends between faces are barely tested. No measured case had a halogen, a precursor or a large ligand, or was on Mo or a compound."], "this_network": {"fragments": 46, "steps": {"with a saddle": 68, "with an estimated top": 4, "left out for want of a value": 1}, "layers": 11, "left_out": ["Mo(CH2CHCH2)2* + H* → Mo(CH2CHCH2)* + CH3CHCH2*"]}, "how_steps_are_given": "Each functional's list is the reaction energy and the barrier (electronic, in eV), and log10 of the rate constant per second at 200, 300 and 400 °C. All are for the bare face, and count from reactants that lie apart, so crowding changes them. A rate is the constant times each reactant's coverage, and a landing's is for one site at its dose's pressure. The bonds and the prefactor are rev-vdW-DF2's, and the prefactor goes with the electronic barrier at 300 °C. The lists of fastest steps rank only scissions, chosen transfers and desorption, and not additions or most other reverse steps, which may be faster.", "cycle": {"simulation": "rev-vdW-DF2's at 400 °C", "outcome": "self-limited growth, with solid Mo2C favoured", "its last cycle's balance for each Mo atom, to two figures, without traces but with side reactions, which an endless supply of gas can make huge": "Mo(CH2CHCH2)4(g) + 14 H2O(g) → Mo(s) + 1.8 CO2(g) + 10 CO(g) + 24 H2(g)", "route": "One closed route along that cycle's net flows, for one unit of Mo. Others run beside it, so its net reaction needn't be the balance.", "net": {"reaction": "Mo(CH2CHCH2)4(g) + 12 H2O(g) → Mo(s) + 12 CO(g) + 22 H2(g)", "electronic energy, and free energy at 200, 300 and 400 °C with each gas at 1 bar, in eV": {"rev-vdW-DF2": [19.59, 1.62, -1.16, -3.98], "r²SCAN+rVV10": [22.0, 4.03, 1.26, -1.56], "optB88-vdW": [18.34, 0.37, -2.4, -5.22], "RPBE": [17.11, -0.86, -3.64, -6.45]}, "agreement": "The functionals disagree on the sign at 300 °C, where they differ by up to 4.90 eV, or 232% of its mean size.", "by_other_methods": {"about": "Enthalpy at 298 K, partly from measurement. The gases and the solid's free atoms are in each method, in Gaussians, with rev-vdW-DF2's vibrations. The atoms condense by their elements' measured enthalpies of sublimation (CRC Handbook, 2000), and a compound forms from its elements in rev-vdW-DF2. It has no spin–orbit coupling, whose lowering of a heavy atom would put deposition further downhill. No rate or simulation uses it. Against the tabulated enthalpies of 12 reductions of gaseous halides and oxides by H₂, the mean absolute error was 0.46 eV (20% of the mean size) in ωB97M-V, 0.55 (23%) in ωB97M(2) and 0.35 (15%) in CCSD(T). So ωB97M-V missed our pass mark (0.5 eV and 15%). On the 26 reactions by which the slabs' methods were checked, the mean absolute error was 0.72 eV (21% of the mean size) in ωB97M-V, 0.85 (25%) in ωB97M(2) and 0.32 (9.4%) in CCSD(T). On the 3 that burn ligands, the mean absolute error was 1.68 eV (2.7% of the mean size) in ωB97M-V, 1.68 (2.7%) in ωB97M(2) and 0.32 (2.1%) in CCSD(T) (on the 1 that gave a value). No scored case had Rh or Ir.", "enthalpy_at_25_°C_eV": {"CCSD(T)": 12.96, "ωB97M-V": 13.07, "ωB97M(2)": 13.36}}}, "doses": [{"dose": "Mo(CH2CHCH2)4", "sum": "Mo(CH2CHCH2)4(g) → Mo(s) + 10 H2(g) + 6 C2*", "steps": [{"step": "Mo(CH2CHCH2)4(g) → Mo(CH2CHCH2)4*", "rev-vdW-DF2": [-2.42, 0.0, 3.7, 3.7, 3.6], "r²SCAN+rVV10": [-2.95, 0.0, 3.7, 3.7, 3.6], "optB88-vdW": [-2.16, 0.0, 3.7, 3.7, 3.6], "RPBE": [-0.26, 0.0, 3.7, 3.7, 3.6]}, {"step": "Mo(CH2CHCH2)4* → Mo(CH2CHCH2)3(CH2CHCH)* + H*", "rev-vdW-DF2": [-4.42, 0.53, 7.9, 8.7, 9.4], "r²SCAN+rVV10": [-4.67, 0.66, 6.5, 7.6, 8.4], "optB88-vdW": [-4.1, 0.61, 7.1, 8.1, 8.8], "RPBE": [-3.17, 0.92, 3.7, 5.3, 6.4], "bonds_at_the_saddle": "C–H 1.31 Å", "log10_prefactor": 13.4}, {"step": "Mo(CH2CHCH2)3(CH2CHCH)* → Mo(CH2CHCH2)3* + CH2CHCH*", "note": "Its top isn't a converged saddle, but is held where a learned potential's was.", "rev-vdW-DF2": [-0.34, 1.57, -2.0, 0.9, 3.0], "r²SCAN+rVV10": [-0.36, 1.68, -3.2, 0.0, 2.2], "optB88-vdW": [-0.35, 1.44, -0.6, 2.1, 4.0], "RPBE": [-0.66, 1.12, 2.8, 4.9, 6.4], "log10_prefactor": 14.7}, {"step": "Mo(CH2CHCH2)3* → Mo(CH2CHCH2)2* + CH2CHCH2*", "rev-vdW-DF2": [-1.26, 0.07, 12.2, 12.3, 12.4], "r²SCAN+rVV10": [-1.43, 0.07, 12.2, 12.3, 12.4], "optB88-vdW": [-1.13, 0.08, 12.1, 12.2, 12.3], "RPBE": [-1.07, 0.09, 12.0, 12.1, 12.2], "bonds_at_the_saddle": "Mo–C 2.65 Å", "log10_prefactor": 12.9}, {"step": "Mo(CH2CHCH2)2* → Mo(CH2CHCH2)(CH2CHCH)* + H*", "rev-vdW-DF2": [-0.03, 0.62, 7.9, 8.9, 9.6], "r²SCAN+rVV10": [-0.04, 0.68, 7.3, 8.4, 9.1], "optB88-vdW": [-0.09, 0.65, 7.6, 8.7, 9.4], "RPBE": [-0.26, 0.66, 7.5, 8.6, 9.3], "bonds_at_the_saddle": "C–H 1.68 Å", "log10_prefactor": 14.3}, {"step": "Mo(CH2CHCH2)(CH2CHCH)* → Mo(CH2CHCH2)* + CH2CHCH*", "rev-vdW-DF2": [-0.05, 0.9, 3.7, 5.3, 6.4], "r²SCAN+rVV10": [-0.03, 0.95, 3.2, 4.9, 6.1], "optB88-vdW": [-0.02, 0.9, 3.7, 5.3, 6.4], "RPBE": [0.09, 1.02, 2.5, 4.3, 5.6], "bonds_at_the_saddle": "Mo–C 3.18 Å", "log10_prefactor": 13.2}, {"step": "Mo(CH2CHCH2)* → Mo* + CH2CHCH2*", "rev-vdW-DF2": [-0.13, 0.54, 6.8, 7.8, 8.5], "r²SCAN+rVV10": [-0.14, 0.53, 6.8, 7.8, 8.5], "optB88-vdW": [-0.15, 0.51, 7.0, 8.0, 8.6], "RPBE": [-0.2, 0.51, 7.0, 8.0, 8.6], "bonds_at_the_saddle": "Mo–C 3.01 Å", "log10_prefactor": 12.5}, {"step": "CH2CHCH2* → CH2CHCH* + H*", "times": "2", "rev-vdW-DF2": [-0.37, 0.53, 9.2, 10.0, 10.6], "r²SCAN+rVV10": [-0.41, 0.58, 8.7, 9.6, 10.3], "optB88-vdW": [-0.37, 0.54, 9.1, 9.9, 10.5], "RPBE": [-0.35, 0.57, 8.9, 9.7, 10.4], "bonds_at_the_saddle": "C–H 1.76 Å", "log10_prefactor": 14.7}, {"step": "CH2CHCH* → CHCHCH* + H*", "times": "4", "rev-vdW-DF2": [-0.43, 0.39, 10.3, 10.8, 11.2], "r²SCAN+rVV10": [-0.51, 0.4, 10.2, 10.7, 11.1], "optB88-vdW": [-0.37, 0.41, 10.0, 10.6, 11.0], "RPBE": [-0.35, 0.4, 10.1, 10.7, 11.1], "bonds_at_the_saddle": "C–H 1.53 Å", "log10_prefactor": 14.2}, {"step": "CHCHCH* → C2H2* + CH*", "times": "4", "rev-vdW-DF2": [-1.16, 0.17, 11.2, 11.5, 11.7], "r²SCAN+rVV10": [-1.32, 0.15, 11.5, 11.8, 11.9], "optB88-vdW": [-1.18, 0.18, 11.1, 11.5, 11.7], "RPBE": [-1.22, 0.16, 11.4, 11.6, 11.9], "bonds_at_the_saddle": "C–C 1.84 Å", "log10_prefactor": 13.1}, {"step": "C2H2* → CHC* + H*", "times": "4", "rev-vdW-DF2": [-0.03, 1.07, 3.5, 5.3, 6.5], "r²SCAN+rVV10": [-0.08, 1.12, 3.0, 4.8, 6.1], "optB88-vdW": [-0.01, 1.1, 3.2, 5.0, 6.3], "RPBE": [0.01, 1.12, 3.0, 4.9, 6.2], "bonds_at_the_saddle": "C–H 1.69 Å", "log10_prefactor": 14.7}, {"step": "CHC* → C2* + H*", "times": "4", "rev-vdW-DF2": [-0.15, 1.0, 3.8, 5.5, 6.6], "r²SCAN+rVV10": [-0.21, 1.02, 3.6, 5.3, 6.5], "optB88-vdW": [-0.14, 1.05, 3.3, 5.1, 6.3], "RPBE": [-0.1, 1.05, 3.3, 5.0, 6.3], "bonds_at_the_saddle": "C–H 1.39 Å", "log10_prefactor": 14.3}, {"step": "CH* → C* + H*", "times": "4", "rev-vdW-DF2": [-0.01, 1.11, 2.3, 4.2, 5.5], "r²SCAN+rVV10": [-0.03, 1.18, 1.5, 3.5, 4.9], "optB88-vdW": [0.04, 1.17, 3.6, 5.0], "RPBE": [0.16, 1.24, 0.9, 3.0, 4.5], "bonds_at_the_saddle": "C–H 1.53 Å", "log10_prefactor": 13.9}, {"step": "2 C* → C2*", "times": "2", "rev-vdW-DF2": [-0.13, 1.65, -4.3, -1.3, 0.9], "r²SCAN+rVV10": [-0.1, 1.72, -5.0, -1.9, 0.4], "optB88-vdW": [-0.21, 1.57, -3.5, -0.6, 1.4], "RPBE": [-0.35, 1.39, -1.5, 1.1, 2.8], "bonds_at_the_saddle": "C–C 2.06 Å", "log10_prefactor": 13.2}, {"step": "2 H* → H2*, with no saddle by assumption", "times": "10", "note": "Many starts of H2* fell apart as they relaxed on the learned potential PET-MAD, so the simulation lets it split and rejoin with no saddle, beside any path that has one. DFT didn't test that.", "reaction_energy_eV": {"rev-vdW-DF2": 1.01, "r²SCAN+rVV10": 1.13, "optB88-vdW": 0.99, "RPBE": 0.95}}, {"step": "H2* → H2(g)", "times": "10", "rev-vdW-DF2": [0.4, 0.4, 10.5, 11.1, 11.6], "r²SCAN+rVV10": [0.49, 0.49, 9.5, 10.3, 10.9], "optB88-vdW": [0.35, 0.35, 11.0, 11.6, 11.9], "RPBE": [0.21, 0.21, 12.6, 12.8, 13.0], "log10_prefactor": 14.7}, {"step": "Mo* → Mo(s)", "reaction_energy_eV": {"rev-vdW-DF2": -1.12, "r²SCAN+rVV10": -1.18, "optB88-vdW": -1.03, "RPBE": -0.99}}]}, {"dose": "H2O", "sum": "12 H2O(g) + 6 C2* → 12 CO(g) + 12 H2(g)", "steps": [{"step": "H2O(g) → H2O*", "times": "12", "rev-vdW-DF2": [-0.68, 0.0, 5.3, 5.2, 5.2], "r²SCAN+rVV10": [-0.79, 0.0, 5.3, 5.2, 5.2], "optB88-vdW": [-0.69, 0.0, 5.3, 5.2, 5.2], "RPBE": [-0.29, 0.0, 5.3, 5.2, 5.2]}, {"step": "H2O* → OH* + H*", "times": "12", "rev-vdW-DF2": [-1.43, 0.37, 9.9, 10.3, 10.5], "r²SCAN+rVV10": [-1.58, 0.37, 9.9, 10.3, 10.5], "optB88-vdW": [-1.45, 0.4, 9.5, 10.0, 10.3], "RPBE": [-1.17, 0.54, 8.1, 8.8, 9.3], "bonds_at_the_saddle": "O–H 1.19 Å", "log10_prefactor": 13.5}, {"step": "OH* → H* + O*", "times": "12", "rev-vdW-DF2": [-1.12, 0.65, 8.0, 8.9, 9.6], "r²SCAN+rVV10": [-1.17, 0.69, 7.6, 8.6, 9.3], "optB88-vdW": [-1.12, 0.7, 7.4, 8.5, 9.2], "RPBE": [-1.11, 0.64, 8.1, 9.0, 9.7], "bonds_at_the_saddle": "O–H 1.16 Å", "log10_prefactor": 14.6}, {"step": "C2* + O* → CCO*", "times": "6", "rev-vdW-DF2": [2.17, 2.7, -15.2, -10.2, -6.7], "r²SCAN+rVV10": [2.36, 2.87, -17.0, -11.7, -8.0], "optB88-vdW": [2.22, 2.74, -15.7, -10.6, -7.0], "RPBE": [1.98, 2.7, -15.2, -10.2, -6.7], "bonds_at_the_saddle": "C–O 1.58 Å", "log10_prefactor": 13.5}, {"step": "CCO* → CO* + C*", "times": "6", "rev-vdW-DF2": [-0.3, 0.84, 4.9, 6.4, 7.5], "r²SCAN+rVV10": [-0.37, 0.89, 4.4, 6.1, 7.2], "optB88-vdW": [-0.3, 0.79, 5.4, 6.9, 7.9], "RPBE": [-0.23, 0.64, 7.0, 8.2, 9.1], "bonds_at_the_saddle": "C–C 1.78 Å", "log10_prefactor": 13.9}, {"step": "C* + O* → CO*", "times": "6", "rev-vdW-DF2": [1.73, 2.56, -13.8, -9.0, -5.7], "r²SCAN+rVV10": [1.88, 2.79, -16.1, -11.0, -7.4], "optB88-vdW": [1.71, 2.54, -13.5, -8.8, -5.5], "RPBE": [1.4, 2.42, -12.3, -7.8, -4.7], "bonds_at_the_saddle": "C–O 1.88 Å", "log10_prefactor": 13.5}, {"step": "CO* → CO(g)", "times": "12", "rev-vdW-DF2": [1.97, 1.97, -4.7, -1.1, 1.4], "r²SCAN+rVV10": [2.17, 2.17, -6.7, -2.8, -0.1], "optB88-vdW": [1.91, 1.91, -4.0, -0.5, 1.8], "RPBE": [1.45, 1.45, 0.9, 3.5, 5.3], "log10_prefactor": 16.2}, {"step": "2 H* → H2*, with no saddle by assumption", "times": "12", "values": "as above"}, {"step": "H2* → H2(g)", "times": "12", "values": "as above"}]}]}, "competing_reactions": {"fastest_steps_of_each_reactant_and_ligand": {"Mo(CH2CHCH2)4*": [{"step": "Mo(CH2CHCH2)4* → Mo(CH2CHCH2)3(CH2CHCH)* + H*", "values": "as above"}, {"step": "Mo(CH2CHCH2)4* → Mo(CH2CHCH2)3* + CH2CHCH2*", "rev-vdW-DF2": [-4.38, 0.66, 5.3, 6.6, 7.6], "r²SCAN+rVV10": [-4.62, 0.64, 5.5, 6.8, 7.8], "optB88-vdW": [-4.08, 0.55, 6.5, 7.6, 8.4], "RPBE": [-3.48, 0.44, 7.7, 8.6, 9.3], "bonds_at_the_saddle": "Mo–C 2.67 Å", "log10_prefactor": 12.5}, {"step": "Mo(CH2CHCH2)4* + H* → Mo(CH2CHCH2)3* + CH3CHCH2*", "note": "Its top isn't a converged saddle, but is held where a learned potential's was. In DFT further bonds parted beyond its top.", "rev-vdW-DF2": [-3.68, -3.5, -0.4, 1.8], "r²SCAN+rVV10": [-3.83, 1.67, -4.3, -1.0, 1.3], "optB88-vdW": [-3.47, 1.55, -3.0, 0.0, 2.2], "RPBE": [-3.0, 1.36, -1.0, 1.7, 3.6], "log10_prefactor": 13.7}, {"step": "Mo(CH2CHCH2)4* → Mo(CH2CHCH2)4(g)", "rev-vdW-DF2": [2.42, 2.42, -12.2, -7.2, -3.6], "r²SCAN+rVV10": [2.95, 2.95, -17.9, -11.8, -7.6], "optB88-vdW": [2.16, 2.16, -9.5, -4.9, -1.7], "RPBE": [0.26, 0.26, 10.7, 11.8, 12.5], "log10_prefactor": 14.1}], "H2O*": [{"step": "H2O* + O* → 2 OH*", "rev-vdW-DF2": [-0.32, 0.23, 10.3, 10.5, 10.6], "r²SCAN+rVV10": [-0.41, 0.2, 10.6, 10.8, 10.9], "optB88-vdW": [-0.34, 0.25, 10.1, 10.3, 10.5], "RPBE": [-0.06, 0.45, 7.9, 8.5, 9.0], "bonds_at_the_saddle": "O–H 1.19 Å, H–O 1.23 Å", "log10_prefactor": 12.5}, {"step": "H2O* → OH* + H*", "values": "as above"}, {"step": "H2O* → H2O(g)", "rev-vdW-DF2": [0.68, 0.68, 8.4, 9.4, 10.2], "r²SCAN+rVV10": [0.79, 0.79, 7.2, 8.5, 9.3], "optB88-vdW": [0.69, 0.69, 8.3, 9.4, 10.1], "RPBE": [0.29, 0.29, 12.5, 12.9, 13.1], "log10_prefactor": 15.4}], "CH2CHCH2*": [{"step": "CH2CHCH2* → CH2CHCH* + H*", "values": "as above"}]}, "the_precursor_alone": {"about": "One dose and purge of the precursor on the clean face at 400 °C, in rev-vdW-DF2's simulation.", "gases_given_off_less_taken_up_per_nm2": {"H2(g)": 12, "Mo(CH2CHCH2)4(g)": -1.2}, "left_on_each_nm2": {"C2*": 6.6, "C*": 0.89}, "one_of_its_routes": "Mo(CH2CHCH2)4(g) → Mo(s) + 10 H2(g) + 6 C2*", "steps": [{"step": "Mo(CH2CHCH2)4(g) → Mo(CH2CHCH2)4*", "values": "as above"}, {"step": "Mo(CH2CHCH2)4* → Mo(CH2CHCH2)3(CH2CHCH)* + H*", "values": "as above"}, {"step": "Mo(CH2CHCH2)3(CH2CHCH)* → Mo(CH2CHCH2)3* + CH2CHCH*", "values": "as above"}, {"step": "Mo(CH2CHCH2)3* → Mo(CH2CHCH2)2* + CH2CHCH2*", "values": "as above"}, {"step": "Mo(CH2CHCH2)2* → Mo(CH2CHCH2)(CH2CHCH)* + H*", "values": "as above"}, {"step": "Mo(CH2CHCH2)(CH2CHCH)* → Mo(CH2CHCH2)* + CH2CHCH*", "values": "as above"}, {"step": "Mo(CH2CHCH2)* → Mo* + CH2CHCH2*", "values": "as above"}, {"step": "CH2CHCH2* → CH2CHCH* + H*", "times": "2", "values": "as above"}, {"step": "CH2CHCH* → CHCHCH* + H*", "times": "4", "values": "as above"}, {"step": "CHCHCH* → C2H2* + CH*", "times": "4", "values": "as above"}, {"step": "C2H2* → CHC* + H*", "times": "4", "values": "as above"}, {"step": "CHC* → C2* + H*", "times": "4", "values": "as above"}, {"step": "CH* → C* + H*", "times": "4", "values": "as above"}, {"step": "2 C* → C2*", "times": "2", "values": "as above"}, {"step": "2 H* → H2*, with no saddle by assumption", "times": "10", "values": "as above"}, {"step": "H2* → H2(g)", "times": "10", "values": "as above"}, {"step": "Mo* → Mo(s)", "values": "as above"}]}, "by_thermodynamics": {"about": "Each reactant's most favourable overall reaction by itself or with the film, whatever its rate, among the calculated solids and this network's gases, by rev-vdW-DF2's free energy at 300 °C.", "Mo(CH2CHCH2)4": {"reaction": "23 Mo(s) + Mo(CH2CHCH2)4(g) → 12 Mo2C(s) + 10 H2(g)", "electronic energy, and free energy at 200, 300 and 400 °C with each gas at 1 bar, in eV": {"rev-vdW-DF2": [-7.78, -15.34, -16.41, -17.52], "r²SCAN+rVV10": [-6.24, -13.8, -14.87, -15.99], "optB88-vdW": [-7.06, -14.62, -15.69, -16.8], "RPBE": [-4.87, -12.42, -13.49, -14.61]}, "agreement": "The functionals agree on the sign at 300 °C, where they differ by up to 2.92 eV, or 19% of its mean size."}, "H2O": {"reaction": "1/2 Mo(s) + H2O(g) → 1/2 MoO2(s) + H2(g)", "electronic energy, and free energy at 200, 300 and 400 °C with each gas at 1 bar, in eV": {"rev-vdW-DF2": [-0.71, -0.67, -0.63, -0.59], "r²SCAN+rVV10": [-0.76, -0.72, -0.67, -0.63], "optB88-vdW": [-0.9, -0.86, -0.81, -0.77], "RPBE": [-0.23, -0.19, -0.15, -0.11]}, "agreement": "The functionals agree on the sign at 300 °C, where they differ by up to 0.66 eV, or 117% of its mean size."}}, "decomposition_in_the_gas": {"method": "Single points in Gaussian bases in our DFT code, on PBE0-D3(BJ) structures, for the single steps that a search with the learned potential OrbMol-v2 found likeliest. Saddles have transition-state theory's rates, and bonds that break without one a ceiling, from rejoining at every collision. The rates are for 10 Pa of the vapour in 100 Pa of N2, and are forward ones alone, so less is lost where the products rejoin. Surfaces, chains and routes of several steps aren't counted, and can be far faster. Against 5 measured rates of silanes' and aluminium alkyls' eliminations at high pressure, the rates were off by a mean factor of 18.1 in ωB97M-V, 19.8 in PBE0-D3(BJ) and 86.0 in r²SCAN-D4. As free-energy barriers, in ωB97M-V, 8 differences between them of over 0.2 eV (0.68 on average) were 29% off, and 100% had the right sign. So ωB97M-V missed our pass mark (tenfold, with differences under 50% off and 85% right in sign). No transition metal's rate was checked, nor the slowing at low pressure. These rates aren't in the simulation.", "Mo(CH2CHCH2)4": {"fastest_at_400_°C": "Mo(CH2CHCH2)4 → Mo(CH2CHCH2)3 + CH2CHCH2", "doubts": ["Some of these results are doubtful; see the notes after them."], "log10 of a ceiling on the calculated channels' forward rate per second at 200, 300 and 400 °C": {"ωB97M-V": [0.5, 4.2, 6.1], "PBE0-D3(BJ)": [1.8, 5.1, 6.3], "r²SCAN-D4": [3.1, 5.7, 6.5], "ωB97M(2)": [-4.4, 0.2, 3.4], "CCSD(T)": [-3.0, 1.3, 4.3]}, "notes_on_the_results": {"doubts": ["ωB97M-V's energy of Mo(CH2CHCH2)4 → Mo(CH2CHCH2)3 + CH2CHCH2 is 32 kJ/mol below CCSD(T)'s 255 (both electronic), so the main value is unsure.", "The energy of Mo(CH2CHCH2)4 → Mo(CH2CHCH2)3 + CH2CHCH2 by ωB97M(2) lies 44 kJ/mol outside the other functionals' 199 to 223 (all electronic). Either side may be wrong."]}}, "H2O": {"fastest_at_400_°C": "H2O → OH + H", "log10 of a ceiling on the calculated channels' forward rate per second at 200, 300 and 400 °C": {"ωB97M-V": [-45.4, -36.0, -29.4], "PBE0-D3(BJ)": [-44.1, -35.0, -28.5], "r²SCAN-D4": [-44.1, -34.9, -28.5], "ωB97M(2)": [-45.7, -36.3, -29.6], "CCSD(T)": [-45.7, -36.3, -29.6]}}}}, "simulated_growth": {"about": "Simulated every 25 °C. Growth is the metal's atoms a nm² in the last cycle, and counts from 0.15. It's unlimited, as in chemical vapour deposition, if it's over 30 or if a dose of the precursor by itself still deposits over a quarter as much after 200 to 1,900 s of it, on the shared steps, which lack any traps or routes that this cycle's add. That deposit may then still be changing, by tenfold or more. What one reactant deposits otherwise is named at about that share, and etching is a net loss of the metal. Such rates assume an endless supply of gas. Self-limited growth needn't be saturated, since the cycle may clear the residues that stop a reactant by itself. A window is where growth is self-limited, the metal's share of the deposit is within 9 at.% of the film's, the precursor doesn't go on depositing with its residues, and no foreign solid is named. One is named only if it's favoured at the end of every dose (in unlimited growth, of the precursor's), among the elements and the incomplete set of compounds, nearly all binary, that were calculated. The face also has to hold over one atom a nm² of each of its foreign elements, even if only in whole ligands, so a solid may be favoured within a window too. Of several, the one that gains most for each of its atoms is named, though another may be more stable. All four functionals put every checked deposition from a halide, a carbonyl or RuO4 too far uphill, by about half of its enthalpy's mean size, so a lack of growth, or etching, may be false even where they agree.", "doubt": "As the precursor lands, a ligand already lets go of much of its hold on the metal, so its binding includes that, and its first barriers aren't those of the whole molecule. Whether a search finds such a form is partly chance, and can make similar precursors' binding differ by over 2 eV. The precursor's carbon has no sink in the model's main runs, so any that stays shuts the face, and limits the growth by assumption. A lack of deposition by the precursor alone, or a window's upper end, is therefore no sign that it's stable. In the other limit, if its carbon can also become graphite with no barrier, which may be too easy, the precursor alone first goes on depositing at 225 °C in rev-vdW-DF2. Only bare C atoms and chains become graphite, so any other fragments can jam the face, and delay that by over 100 K. Near or below the simulated amounts of O*, DFT's layers rebuild the face or react, so their saturation is unsure, and a real face may go on reacting.", "rev-vdW-DF2": {"outcomes": {"50 to 100 °C": "no growth of Mo, with solid C favoured", "125 to 150 °C": "no growth of Mo, with solid MoO2 favoured", "175 to 250 °C": "no growth of Mo, with solid C favoured", "275 to 350 °C": "no growth of Mo, with solid MoC favoured", "375 °C": "self-limited growth, with solid MoC favoured", "400 to 425 °C": "self-limited growth, with solid Mo2C favoured", "450 to 650 °C": "self-limited growth"}, "°C": [100, 150, 200, 250, 300, 350, 400], "Mo in a cycle": [0, 0, 0, 0, 0.019, 0.13, 0.56], "Mo from the precursor alone, with no sink for its carbon": [0, 0, 0, 0, 0, 0, 0], "Mo from the precursor alone, if its residues can form solids, and its carbon graphite, with no barrier": [0, 0, 0.084, 1.9, 22, 280, 2600], "C left in broken ligands by its first dose": [3.5, 3.6, 4.3, 13, 14, 14, 14], "at_350_°C_where_the_cycles_give_no_growth": {"left_on_each_nm2": {"O*": 14, "C2*": 5.5, "C*": 1.4}, "most_limiting_step": "C2* + O* → CCO*, in the dose and purge of H2O. Its barrier on the bare face is 2.70 eV. Made ten times faster both ways, it raises the growth a few cycles later from 0.13 to 0.35, the most of 24 tried that pile up no residue. Over the last 20 of 200 more cycles the mean growth is 0.35 with that haste, and 0.13 without."}}, "r²SCAN+rVV10": {"outcomes": {"50 to 275 °C": "no growth of Mo, with solid C favoured", "300 to 375 °C": "no growth of Mo, with solid MoC favoured", "400 to 425 °C": "self-limited growth, with solid MoC favoured", "450 °C": "self-limited growth, with solid Mo2C favoured", "475 to 650 °C": "self-limited growth"}, "°C": [100, 150, 200, 250, 300, 350, 400], "Mo in a cycle": [0, 0, 0, 0, 0.0068, 0.05, 0.26], "Mo from the precursor alone, with no sink for its carbon": [0, 0, 0.027, 0, 0, 0, 0], "Mo from the precursor alone, if its residues can form solids, and its carbon graphite, with no barrier": [0, 0, 0.06, 0.4, 4.0, 46, 490], "C left in broken ligands by its first dose": [3.8, 4.1, 4.9, 7.4, 14, 14, 14], "at_375_°C_where_the_cycles_give_no_growth": {"left_on_each_nm2": {"O*": 14, "C2*": 6.0, "C*": 0.77}, "most_limiting_step": "C2* + O* → CCO*, in the dose and purge of H2O. Its barrier on the bare face is 2.87 eV. Made ten times faster both ways, it raises the growth a few cycles later from 0.12 to 0.34, the most of 26 tried that pile up no residue. Over the last 20 of 200 more cycles the mean growth is 0.34 with that haste, and 0.12 without."}}, "optB88-vdW": {"outcomes": {"50 to 325 °C": "no growth of Mo, with solid C favoured", "350 °C": "no growth of Mo, with solid MoC favoured", "375 °C": "self-limited growth, with solid MoC favoured", "400 to 425 °C": "self-limited growth, with solid Mo2C favoured", "450 to 650 °C": "self-limited growth"}, "°C": [100, 150, 200, 250, 300, 350, 400], "Mo in a cycle": [0, 0, 0, 0, 0.017, 0.12, 0.56], "Mo from the precursor alone, with no sink for its carbon": [0.0094, 0, 0, 0, 0, 0, 0], "Mo from the precursor alone, if its residues can form solids, and its carbon graphite, with no barrier": [0.022, 0.072, 1.7, 22, 380, 4200, 31000], "still_changing_in_the_last_cycle": "75 °C", "C left in broken ligands by its first dose": [4.6, 5.9, 12, 13, 14, 14, 14], "at_350_°C_where_the_cycles_give_no_growth": {"left_on_each_nm2": {"O*": 14, "C2*": 5.5}, "most_limiting_step": "H2O* + O* → 2 OH*, in the dose and purge of H2O. Its barrier on the bare face is 0.25 eV. Made ten times faster both ways, it raises the growth a few cycles later from 0.12 to 0.32, the most of 23 tried that pile up no residue. Over the last 20 of 200 more cycles the mean growth is 0.32 with that haste, and 0.12 without."}}, "RPBE": {"outcomes": {"50 to 375 °C": "no growth of Mo, with solid C favoured", "400 °C": "no growth of Mo, with solid Mo2C favoured", "425 to 500 °C": "self-limited growth, with solid Mo2C favoured", "525 to 650 °C": "self-limited growth"}, "°C": [100, 150, 200, 250, 300, 350, 400], "Mo in a cycle": [0, 0, 0, 0, 0, 0.0088, 0.068], "Mo from the precursor alone, with no sink for its carbon": [0, 0, 0, 0, 0, 0, 0], "Mo from the precursor alone, if its residues can form solids, and its carbon graphite, with no barrier": [0.081, 0.13, 0.21, 0.32, 0.45, 0.63, 0.85], "C left in broken ligands by its first dose": [7.8, 7.1, 7.8, 9.0, 11, 11, 11], "at_400_°C_where_the_cycles_give_no_growth": {"left_on_each_nm2": {"O*": 14, "C2*": 4.7, "C*": 0.85}, "most_limiting_step": "C* + O* → CO*, in the dose and purge of H2O. Its barrier on the bare face is 2.42 eV. Made ten times faster both ways, it raises the growth a few cycles later from 0.068 to 0.2, the most of 23 tried that pile up no residue. Over the last 20 of 200 more cycles the mean growth is 0.2 with that haste, and 0.068 without."}}, "rev-vdW-DF2, if every adsorbate crowds every other": {"50 °C": "no growth of Mo, with solid MoC favoured", "75 °C": "no growth of Mo", "100 to 200 °C": "no growth of Mo, with solid MoO2 favoured", "225 to 250 °C": "no growth of Mo, with solid C favoured", "275 to 650 °C": "no growth of Mo, with solid MoO2 favoured"}}, "one_simulated_cycle": {"about": "Cycle 4 of rev-vdW-DF2's simulation at 400 °C, on each nm². Only the largest amounts are given.", "doses": [{"dose": "Mo(CH2CHCH2)4", "gases_given_off_less_taken_up": {"H2(g)": 5.6, "Mo(CH2CHCH2)4(g)": -0.56, "CO(g)": 0.019}, "left_after_its_purge": {"O*": 14, "C2*": 6.6, "C*": 0.89}}, {"dose": "H2O", "gases_given_off_less_taken_up": {"H2O(g)": -7.8, "H2(g)": 7.8, "CO(g)": 5.7, "CO2(g)": 1.0}, "left_after_its_purge": {"O*": 14, "C2*": 3.5, "C*": 0.5}}]}, "simulated_window_up_to_400_°C": {"rev-vdW-DF2": "none", "r²SCAN+rVV10": "none", "optB88-vdW": "none", "RPBE": "none", "agreement": "No functional has one.", "rev-vdW-DF2, if every adsorbate crowds every other": "none", "rev-vdW-DF2, if the steps whose tops weren't found have no barrier": "none", "self-limited growth, without the window's other conditions": {"rev-vdW-DF2": "375 to 400 °C", "r²SCAN+rVV10": "400 °C", "optB88-vdW": "375 to 400 °C", "RPBE": "none"}}}